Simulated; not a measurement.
{"material": "amorphous As₇Se₆₅Te₂₈", "nominal_atomic_percent": {"As": 7.0, "Se": 65.0, "Te": 28.0}, "how_its_cells_were_made": "A learned potential (a NEP) cooled 6 melts of about 100 atoms (starting temperature 1200 K) at 0.7 K/ps, under 0.3 GPa, and another, PET-MAD, annealed them. VASP, in r²SCAN+rVV10 without spin, then relaxed each glass's atoms and volume at 0 K. The melts were cooled under a load, which was chosen to bring six trial glasses near their measured densities. So fast a quench leaves more disorder than a real glass has, and the composition may really crystallise or unmix.", "cell": "Number 2 of 6. One cell's values scatter about the glass's.", "atoms_in_the_cell": {"As": 8, "Se": 66, "Te": 28}, "structure": {"method": "A learned potential's quench, last relaxed in r²SCAN+rVV10 by our DFT code.", "cubic_cell_side_angstrom": 14.731, "positions_angstrom": {"As": [[3.06, 10.74, 13.33], [10.43, 6.6, 8.89], [7.24, 2.6, 4.45], [12.8, 12.42, 12.7], [4.09, 3.46, 11.35], [6.87, 5.02, 13.14], [3.31, 7.56, 11.36], [10.45, 13.82, 5.65]], "Se": [[13.34, 0.36, 9.75], [11.21, 1.43, 9.76], [2.25, 8.49, 13.36], [7.68, 7.42, 5.21], [5.52, 3.43, 14.42], [3.0, 0.82, 13.74], [11.1, 12.79, 10.95], [11.37, 2.76, 4.08], [11.65, 3.24, 8.37], [1.52, 11.52, 0.3], [8.92, 3.77, 12.75], [14.63, 3.3, 6.48], [7.28, 14.33, 8.6], [4.48, 7.66, 3.71], [6.37, 4.53, 3.31], [5.0, 9.26, 10.82], [14.45, 4.65, 4.62], [13.24, 14.44, 7.42], [8.37, 7.46, 11.86], [6.95, 8.3, 7.2], [9.25, 14.32, 13.97], [0.82, 8.09, 4.09], [9.58, 9.57, 10.0], [2.49, 7.88, 2.41], [11.25, 6.24, 6.62], [5.78, 0.88, 3.57], [10.53, 11.05, 8.34], [12.41, 14.33, 4.38], [8.38, 11.28, 2.21], [6.21, 2.92, 6.66], [2.17, 2.47, 6.34], [4.87, 7.23, 7.48], [10.53, 4.87, 3.48], [11.91, 4.98, 9.99], [5.36, 7.16, 1.22], [3.95, 11.47, 7.69], [9.7, 10.12, 6.29], [5.03, 1.74, 9.91], [4.52, 12.58, 9.69], [5.31, 10.5, 4.34], [3.89, 2.05, 2.71], [8.34, 2.35, 1.56], [1.1, 14.07, 4.13], [12.18, 7.41, 12.09], [8.68, 14.23, 3.95], [2.02, 8.44, 9.52], [11.15, 11.58, 5.15], [2.75, 11.27, 2.3], [11.2, 0.69, 13.25], [1.23, 6.33, 5.54], [11.37, 11.33, 14.28], [13.66, 10.85, 2.71], [0.38, 10.85, 6.33], [14.09, 10.54, 11.85], [3.0, 13.57, 2.82], [13.46, 5.96, 13.57], [8.41, 5.31, 8.53], [3.48, 8.48, 6.1], [7.68, 12.51, 7.11], [5.94, 4.88, 10.87], [4.42, 13.9, 14.67], [6.05, 11.47, 2.28], [13.37, 9.17, 6.19], [12.09, 2.14, 0.16], [0.83, 5.55, 12.64], [2.69, 4.53, 9.69]], "Te": [[13.02, 8.77, 8.66], [0.0, 6.78, 9.45], [0.59, 2.92, 12.74], [6.59, 9.07, 12.77], [9.02, 5.14, 5.97], [9.53, 4.38, 0.44], [12.36, 7.22, 1.46], [0.71, 14.51, 13.31], [9.02, 11.47, 11.66], [1.57, 11.72, 11.31], [10.26, 7.58, 13.9], [3.95, 4.2, 4.06], [3.05, 0.11, 9.74], [14.27, 0.93, 1.18], [8.22, 1.82, 7.81], [12.0, 12.65, 1.63], [0.83, 3.27, 1.15], [10.29, 0.92, 2.51], [7.4, 0.83, 12.57], [10.51, 8.16, 3.31], [14.32, 12.2, 8.26], [0.92, 2.67, 9.82], [5.39, 12.72, 5.9], [5.94, 13.24, 12.7], [8.33, 8.71, 1.75], [2.14, 14.67, 6.41], [14.16, 9.34, 0.8], [3.94, 5.45, 14.73]]}}, "density": {"method": "The volume that VASP's r²SCAN+rVV10 gave after the learned potential's quench.", "known_error": "It was about 4% under the measured density in 32 chalcogenide glasses and films.", "g_per_cm3": 4.87}, "thermal_conductivity": {"method": "Calculated by the harmonic theory of Allen and Feldman, in r²SCAN+rVV10 without spin, by our plane-wave PAW DFT code. That relaxed the cell's atoms again at its volume, to 0.003 eV/Å, and found its force constants by perturbation theory, at 300 eV and Γ. They were interpolated to 4×4×4 wavevectors, with the long-ranged forces of the Born charges. A mode's diffusivity sums its couplings to the others by the heat flux, and we gave that sum's delta function a Gaussian's standard deviation of 0.31 meV, which is four spacings of the lower half of the modes. The modes have Bose–Einstein statistics, and the structure is frozen at every temperature. Anharmonicity, the long free paths of sound waves, any electrons' heat and a film's interfaces are left out.", "known_error": "It usually reads low, and it failed its check on changes. For about 35 chalcogenide glasses and films at room temperature, it gave a median of about 0.75 of the measured value, and 0.6 to 1.15 for eight in ten. Most bulk selenides read about 0.7, as did Ge₂Sb₂Te₅, the best-measured film, while one laboratory's films and two Te-rich glasses mostly read high. It followed the changes among bulk Ge–Ga–Se glasses, but among like tellurides it did worse than assuming none. Other temperatures are unchecked, and many such glasses soften or crystallise below 600 K.", "at_300_k_w_per_m_k": 0.145, "along_x_y_and_z_at_300_k_w_per_m_k": [0.149, 0.149, 0.136], "by_temperature_w_per_m_k": {"100 K": 0.136, "150 K": 0.141, "200 K": 0.143, "250 K": 0.144, "300 K": 0.145, "400 K": 0.145, "500 K": 0.145, "600 K": 0.146}}, "dielectric_response": {"method": "Perturbation theory in r²SCAN+rVV10 by our DFT code, on one shifted k-point, with the ions' part from the harmonic modes at Γ. One soft mode can dominate that part in a cell.", "known_error": "These weren't checked against measurements, and defect levels in a quenched cell's gap can inflate them. In 99 chalcogenide cells the electronic constant was a median 6% above that of a method in VASP, and the static one 9%. In this cell, the program warned that the k-points may be too few for this response.", "electronic_dielectric_constant": 11.8, "static_dielectric_constant": 21.4, "mean_born_charges_e": {"As": 1.87, "Se": -0.59, "Te": 0.85}}, "run_times": ["r²SCAN+rVV10 relaxation, perturbation theory with a field and Allen–Feldman sums in our DFT code (102 atoms): 3,045 s on 16 vCPUs (AMD EPYC)."]}